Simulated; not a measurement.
{"formula": "PbCdO3", "space_group": "Pnma", "property": "Seebeck coefficient against doping and temperature", "of": {"carriers": "holes"}, "method": {"name": "Boltzmann equation at a constant relaxation time, on r²SCAN's bands with spin–orbit coupling", "program": "The DFT code and BoltzTraP2 26.3.1", "known_error": "In our tests on 18 doped crystals with gaps under 1 eV in r²SCAN, it missed 76 measured coefficients by 24 μV/K in the median, and nine in ten by under 100. Our checks add no k-points between the lines that a note describes, so a value can occasionally be off by several times what they show, above all where many bands cross near an edge, as in a supercell."}, "notes": ["The undoped values hang on the gap, and the coefficient above all on the assumption that electrons and holes have the same relaxation time.", "Each mass is that of one parabolic band with as many holes and the same conductivity or Seebeck coefficient. Those are of the holes alone, and count the undoped crystal's own among them.", "The values without an axis are for grains of all orientations side by side.", "While one sign of carrier conducts, the coefficient depends on how the relaxation time changes with energy, and not on its length. The second set of values has scattering in proportion to the density of states, which in doped crystals missed measurements by more, nearly always falling short, and sometimes had the wrong sign.", "Doping only moves the Fermi level in the static crystal's bands, which is crude at 10²¹ per cm³. Phonon drag and polarons are left out, and whether the crystal can be so doped or so heated isn't calculated.", "The remaining notes are on the crystal's structure and ground state.", "The gap of an oxide of Zn, Cd, In or tetravalent Sn in r²SCAN is often half the real one."], "caution": "Some of these results are doubtful; see the notes after them.", "values": {"net_doping_per_cm3": [1e+18, 1e+19, 1e+20, 1e+21], "seebeck_coefficient_microvolt_per_K": {"300 K": [-217, 397, 380, 208], "600 K": [-128, -127, 123, 268], "900 K": [-106, -107, -79, 233]}, "seebeck_coefficient_with_scattering_by_density_of_states_microvolt_per_K": {"300 K": [null, -412, null, 90], "600 K": [null, null, -212, -322], "900 K": [-65, -70, -107, -231]}, "seebeck_coefficient_by_axis_microvolt_per_K": {"a": {"300 K": [-184, 446, 385, 210], "600 K": [-122, -114, 186, 272], "900 K": [-102, -102, -53, 250]}, "b": {"300 K": [null, null, 394, 216], "600 K": [-134, -141, null, 263], "900 K": [-110, -112, -108, 198]}, "c": {"300 K": [null, 414, 368, 201], "600 K": [-125, -121, 149, 268], "900 K": [-105, -105, -69, 240]}}, "conductivity_over_relaxation_time_1e18_per_ohm_m_s": {"300 K": [null, 0.07, 0.57, 5.2], "600 K": [1.8, 1.4, 0.79, 4.0], "900 K": [4.7, 4.4, 2.8, 3.6]}, "conductivity_over_relaxation_time_by_axis_1e18_per_ohm_m_s": {"a": {"300 K": [0.075, 0.077, 0.66, 6.1], "600 K": [1.5, 1.2, 0.82, 4.8], "900 K": [4.2, 3.9, 2.5, 4.2]}, "b": {"300 K": [null, 0.052, 0.38, 3.6], "600 K": [2.1, 1.6, 0.74, 2.8], "900 K": [5.4, 5.1, 3.1, 2.8]}, "c": {"300 K": [null, 0.08, 0.66, 5.8], "600 K": [1.7, 1.4, 0.82, 4.4], "900 K": [4.5, 4.2, 2.7, 3.9]}}, "undoped_seebeck_coefficient_microvolt_per_K": {"300 K": -235, "600 K": -127, "900 K": -106}, "undoped_seebeck_coefficient_with_scattering_by_density_of_states_microvolt_per_K": {"300 K": null, "600 K": null, "900 K": -64}, "undoped_seebeck_coefficient_by_axis_microvolt_per_K": {"a": {"300 K": -226, "600 K": -122, "900 K": -102}, "b": {"300 K": null, "600 K": -133, "900 K": -109}, "c": {"300 K": -228, "600 K": -125, "900 K": -105}}, "undoped_conductivity_over_relaxation_time_1e18_per_ohm_m_s": {"300 K": null, "600 K": 1.8, "900 K": 4.8}, "undoped_conductivity_over_relaxation_time_by_axis_1e18_per_ohm_m_s": {"a": {"300 K": 0.12, "600 K": 1.6, "900 K": 4.2}, "b": {"300 K": null, "600 K": 2.2, "900 K": 5.5}, "c": {"300 K": 0.14, "600 K": 1.8, "900 K": 4.6}}, "undoped_carriers_of_each_sign_per_cm3": {"300 K": 6.9e+17, "600 K": 1e+19, "900 K": 3.1e+19}, "fermi_level_below_the_valence_band_top_eV": {"300 K": [-0.15, -0.1, -0.04, 0.03], "600 K": [-0.27, -0.25, -0.15, -0.03], "900 K": [-0.38, -0.37, -0.28, -0.11]}, "conductivity_mass_in_electron_masses": {"300 K": [null, 4.9, 5.0, 5.5], "600 K": [6.8, 6.8, 6.9, 7.1], "900 K": [8.8, 8.8, 8.8, 9.0]}, "seebeck_mass_in_electron_masses": {"300 K": [8.8, 8.9, 9.1, 10], "600 K": [9.1, 9.1, 9.1, 9.0], "900 K": [8.1, 8.1, 8.1, 8.0]}, "highest_power_factor_over_relaxation_time_1e10_W_per_m_K2_s": {"300 K": null, "600 K": 29, "900 K": 20}, "doping_at_that_power_factor_per_cm3": {"300 K": null, "600 K": 1e+21, "900 K": 1e+21}, "seebeck_coefficient_at_that_power_factor_microvolt_per_K": {"300 K": null, "600 K": 268, "900 K": 233}, "gap_of_these_bands_eV": 0.18}, "structure": {"cell": {"a": 5.763, "b": 8.224, "c": 5.644}, "sites": [["Pb", "4a", 0, 0, 0], ["Cd", "4c", 0.0494, 0.25, 0.4902], ["O", "4c", 0.4245, 0.25, 0.6274], ["O", "8d", 0.1881, 0.5698, 0.684]], "relaxed_in": "r²SCAN", "starting_structure": "a calculated one from the Materials Cloud three-dimensional crystals database, as copied in the data set Massive Atomic Diversity"}, "ground_state": {"method": "r²SCAN", "program": "dft", "energy_above_hull_meV_per_atom": 26, "magnetic_order": "none"}, "notes_on_the_results": {"notes": ["The undoped crystal's own electrons and holes change the coefficient by 10 μV/K or more up to 10¹⁹ per cm³ at 300 K, up to 10²⁰ at 600 K and up to 10²¹ at 900 K, and the second set's often at heavier doping and lower temperature too. Those values, of which some even have their sign reversed, hang on the gap, and on giving electrons and holes the same relaxation time. r²SCAN usually makes a gap too narrow.", "The bands have a gap of 0.18 eV, against a gap of 0.17 eV without spin–orbit coupling.", "Within 0.3 eV of their top, the valence bands have maxima at Γ (one valley), at Γ (one valley, 0.02 eV lower), at a point near k = (0, 0.5, 0.22) (2 valleys, 0.04 eV lower), at the zone-boundary point k = (0.5, 0, 0.5) (one valley, 0.08 eV lower) and further off at other points. Here k is in the reciprocal axes of the conventional cell. Valleys with a barrier of under 15 meV between them count as one. Where two bands cross, the interpolation can make the crossing look like a valley.", "The sums count the calculated bands' states within 1.2 eV of the band edges, with BoltzTraP2's limit on the Fermi function's argument (fd._FD_XMAX) set to 60. For the second set, our script finds the mean squared velocity at each energy in bins of 0.005 meV, on up to eight randomly shifted k-meshes.", "BoltzTraP2 interpolated the bands from 459 k-points that symmetry leaves distinct, and misses further points near the edges by about 2 meV. The crystal's lattice planes lie up to 8.2 Å apart, so each k-point near a band edge was put on a line of 12 across the zone, at right angles to those planes. As a check, the sums were repeated with lines of half as many, and with a Fourier series that is smoother from one line to the next, and on a coarser mesh of the interpolated bands, each time with other random shifts. That changes the given tables of Seebeck coefficients and conductivities by 5% or less, with a coefficient's size taken as at least 86 μV/K and at most 500. Any that it changes by over 5%, or doesn't give, is null, as is an axis's coefficient wherever its conductivity is. So is any mass or power factor that rests on one, or itself changes by over 10%, or whose best doping isn't settled.", "The highest power factor is sought among the dopings of 10¹⁷ to 10²¹ per cm³ that give the coefficient the carriers' own sign, and leave the Fermi level within 0.5 eV of the gap. At 600 and 900 K it is still rising at one of those limits.", "The remaining notes are on the crystal's structure and ground state.", "The crystal lies 26 meV per atom above another structure of this formula, one built by analogy with a form of CdSnO₃, in space group R-3."]}, "run_times": {"this_property": ["r²SCAN+SOC single point with band energies, 4 runs (20 atoms, 72 k-points): from 16 s (bands at 36 k-points) to 63 s (bands at 21 k-points) on 16 vCPUs, summing to 2.1 min.", "r²SCAN+SOC single point with band energies, 2 runs (20 atoms, 72 k-points, bands at 176 k-points): 2.4 to 3.2 min each on 16 vCPUs (Intel Xeon).", "BoltzTraP2, band interpolation and Boltzmann transport, 4 runs (20 atoms, 18 bands): from 23 s to 64 s (both of those: 459 irreducible k-points) on 4 vCPUs (AMD EPYC), summing to 2.6 min.", "BoltzTraP2, band interpolation and search for valleys (20 atoms, 18 bands, 113 irreducible k-points): 8 s on 4 vCPUs (Intel Xeon).", "Together these used 2.3 vCPU-hours."]}}